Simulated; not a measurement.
{"formula": "Ge4Se3S", "space_group": "Pmn2_1", "property": "quasiparticle band gap", "method": {"name": "G₀W₀ from r²SCAN, without phonons or spin–orbit coupling, but for the values that name the coupling", "program": "dft", "known_error": "In our tests on 44 semiconductors without heavy atoms, none an oxide, G₀W₀ from r²SCAN missed the measured band gap by 0.15 eV on average, and was more often too wide."}, "notes": ["For the gap with spin–orbit coupling, each band edge is moved as the coupling moves it in r²SCAN.", "The DFT code gives the quasiparticle levels, and our own scripts extrapolate them in plane waves and k-points and interpolate them onto a denser mesh of k-points.", "Coordinates of k are in the reciprocal axes of the conventional cell."], "values": {"band_gap_eV": 1.24, "gap_type": "indirect, but nearly direct", "valence_top_at": "near k = (0, 0.5, 0.28)", "conduction_bottom_at": "zone-boundary point k = (0, 0.5, 0.5)", "least_direct_gap_eV": 1.28, "least_direct_gap_at": "zone-boundary point k = (0, 0.5, 0.5)", "numerical_error_eV": 0.08, "quasiparticle_weight_at_valence_top": 0.76, "quasiparticle_weight_at_conduction_bottom": 0.76, "gap_between_the_same_states_in_r²SCAN_eV": 0.96, "gap_between_the_same_states_with_bare_exchange_eV": 5.2, "band_gap_with_spin_orbit_eV": 1.2, "least_direct_gap_with_spin_orbit_eV": 1.21}, "measured": ["Measured on GeS0.25Se0.75 (alloy, Pnma): band gap 1.27 eV (nanostructure, diffuse reflectance)."], "structure": {"cell": {"a": 11.241, "b": 5.733, "c": 5.728}, "sites": [["Ge", "2a", 0, 0.2075, 0], ["Ge", "2a", 0, 0.7789, 0.5245], ["Ge", "4b", 0.2488, 0.7232, 0.0049], ["Se", "2a", 0, 0.2253, 0.4562], ["Se", "4b", 0.2499, 0.2704, 0.9542], ["S", "2a", 0, 0.7882, 0.9498]], "relaxed_in": "r²SCAN", "starting_structure": "a calculated one from the Alexandria database"}, "ground_state": {"method": "r²SCAN", "program": "dft", "energy_above_hull_meV_per_atom": 94, "band_gap_eV": 0.97, "magnetic_order": "none"}, "notes_on_the_results": {"notes": ["At their nearest, the two edges' k-points lie 0.25 Å⁻¹ apart.", "On 18 k-points, with the screening and the empty bands cut off at 100 eV, G₀W₀'s gap is an unconverged 1.07 eV. Extrapolating the mesh, from 8 and 18 points, changes that by +0.03 eV. Extrapolating the basis, by runs with harder PAW files and cutoffs of up to 260 eV on a coarser mesh, and by a remainder that is fitted to higher cutoffs in small cells, changes it by +0.13 eV. An edge lies between the mesh's points, where the correction is interpolated. The numerical error is about ±0.08 eV, mostly from the basis."]}, "run_times": {"this_property": ["G₀W₀@r²SCAN quasiparticle energies with their ground state, 4 runs (16 atoms): from 16 s (2 k-points, 948 bands, 100 eV screening cutoff) to 99 s (2 k-points, 1,887 bands, 165 eV screening cutoff) on 4 vCPUs (AMD EPYC), summing to 4.2 min.", "G₀W₀@r²SCAN quasiparticle energies with their ground state, 2 runs (16 atoms): 91 s (18 k-points, 948 bands, 100 eV screening cutoff) and 2.0 min (2 k-points, 3,625 bands, 260 eV screening cutoff) on 16 vCPUs (AMD EPYC).", "r²SCAN single point with band energies, 2 runs (16 atoms, 24 k-points): 12 s (bands at 4 k-points) and 21 s (bands at 7 k-points) on 4 vCPUs.", "r²SCAN+SOC single point with band energies (16 atoms, 24 k-points, with a search for the band edges over many further k-points): 5 s on one H100 GPU.", "Together these used 76 vCPU-minutes and 5 s of an H100."]}}